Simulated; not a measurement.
{"formula": "CaMg2Bi2", "space_group": "P-3m1", "property": "point defect", "of": {"defect": "interstitial H"}, "method": {"name": "HSE06 supercell at one k-point, with the atoms held where r²SCAN+rVV10 left them after a search in PBEsol, and corrected for its size", "program": "VASP 6.6.1, with our DFT code for the band gap and the permittivities, and pydefect 0.10.1 for the correction", "known_error": "Hydrogen's levels were 0.09 eV from measured ones on average in eight semiconductors."}, "notes": ["Charges from +1 to −1 were calculated, in a supercell of 50 atoms whose images lie 11.2 Å apart. There, at one mean-value k-point, away from Γ, VASP relaxed ten defect structures with PBEsol, and then, with r²SCAN+rVV10, the best at each charge that the defect held. A relaxation stops, often at its first step in the second functional, once it is predicted to gain under 4 meV more in the first or 8 meV in the second, and that gain is counted. One that runs out of steps may have up to 50 meV left. The size correction (after Kumagai and Oba) uses a static permittivity of 16.1 to 18.0 by axis.", "Only its likeliest places were calculated, so a lower one may have been missed. Only the nearest neighbours are listed, so longer bonds may be left out.", "The remaining notes are on the crystal's structure and ground state.", "The ground state's two gaps alone don't show whether spin–orbit coupling has inverted the bands.", "Without spin–orbit coupling, the gap in r²SCAN+rVV10 of a compound of Pb, Bi or Po can be far wider than the real one, as it is in PbTe and Bi₂Te₃.", "With spin–orbit coupling a gap in r²SCAN+rVV10 is usually too narrow, unless the bands are inverted, so it needn't be nearer the real one than the gap without."], "values": {"host_band_gap_eV": 1.12, "stable_charges": [1, -1], "transition_levels": [{"charges": "+1/-1", "above_valence_band_eV": 0.12, "below_conduction_band_eV": 1.0}]}, "structure": {"cell": {"a": 4.735, "c": 7.652}, "sites": [["Ca", "1a", 0, 0, 0], ["Mg", "2d", "1/3", "2/3", 0.3715], ["Bi", "2d", "1/3", "2/3", 0.7591]], "relaxed_in": "r²SCAN+rVV10", "starting_structure": "a measured one from the Crystallography Open Database"}, "ground_state": {"method": "r²SCAN+rVV10", "program": "our DFT code", "energy_above_hull_meV_per_atom": 0, "magnetic_order": "none"}, "notes_on_the_results": {"notes": ["VASP then ran HSE06 on three of the defect's structures and on the perfect cell, with the atoms held. Those are the states that were stable in r²SCAN or might become so, and the hybrid hasn't tested any other charge. The valence-band top is the perfect cell's highest level, moved by r²SCAN's step from its k-point to the true top, and the gap of 1.1 eV is HSE06's by our DFT code. These values leave out spin–orbit coupling, which narrows the ground state's gap by 0.58 eV.", "As the Fermi level rises through the gap, the defect's charge goes from +1 to −1. (+1/−1) lies 0.12 eV above the valence-band top and 1.00 eV below the conduction-band bottom. It takes more than one electron at once (negative U), and there the charge 0 lies 0.10 eV higher by a hydrogen-like estimate.", "Counting from the valence-band top, the study from r²SCAN+rVV10's energies, in the same gap, has (+1/−1) at 0.10 eV.", "At a charge of +1, it has 1 Bi at 1.94 Å and 1 Mg at 1.96 Å. At a charge of −1, it has 1 Mg at 1.91 Å and 3 Ca at 2.46 Å."]}, "run_times": {"this_property": ["Our DFT code, r²SCAN single point, 2 runs (5 atoms): 6 s (75 k-points) and 9 s (288 k-points) on 4 vCPUs (Intel Xeon).", "Our DFT code, r²SCAN single point with band energies, 3 runs (5 atoms): from 6 s (75 k-points, bands at 25 k-points) to 10 s (75 k-points, bands at 68 k-points) on 4 vCPUs, summing to 22 s.", "Our DFT code, HSE06 single point (5 atoms, 144 k-points): 21 s on 16 vCPUs (AMD EPYC).", "Our DFT code, r²SCAN DFPT Γ-point phonons, permittivity and Born charges with their ground state (5 atoms, 196 k-points, further k-points of its own for the field's response): 39 s on 16 vCPUs (AMD EPYC).", "pydefect, finite-size charge corrections, 12 runs: 2 to 3 s each on 4 vCPUs, summing to 32 s.", "Its runs, timed or not, include those on the perfect crystal, and the semilocal search for the defect's structures."]}}